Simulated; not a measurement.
{"formula": "CaPd2Zn3", "space_group": "Cmcm", "property": "electric field gradients and quadrupole couplings", "method": {"name": "r²SCAN", "program": "our DFT code", "known_error": "In our tests on 74 crystals, 83 quadrupole couplings of various elements lay typically 10% from the measured ones, and within 25% four times in five, though small ones can be far off."}, "notes": ["The gradients are for atoms at rest. Vzz is the tensor's principal value of largest size. A coupling is the size of eQVzz/h, for the isotope's tabulated quadrupole moment Q (Stone, IAEA, INDC(NDS)-0833, 2021). A site's number counts its element's sites in the structure's order.", "The gradient at Pd is what is left of large parts that cancel. In our repeats of gradients over 0.3 × 10²¹ V/m² that passed our other checks, our DFT code's and VASP's sizes differed by over a quarter at 3 of 36 sites of Pd and 12 of 55 of Pt."], "caution": "Some of these results are doubtful; see the notes after them.", "values": {"sites": {"Ca": {"Vzz_1e21_V_per_m2": -2.53, "asymmetry": 0.19, "isotope": "43Ca", "quadrupole_coupling_size_MHz": 2.5, "highest_NQR_line_MHz": 0.534}, "Pd": {"Vzz_1e21_V_per_m2": -9.31, "asymmetry": 0.24, "isotope": "105Pd", "quadrupole_coupling_size_MHz": 149, "highest_NQR_line_MHz": 44.1}, "Zn1": {"Vzz_1e21_V_per_m2": -7.53, "asymmetry": 0.42, "Vzz_axis": "along a", "isotope": "67Zn", "quadrupole_coupling_size_MHz": 22.2, "highest_NQR_line_MHz": 6.46}, "Zn2": {"Vzz_1e21_V_per_m2": -6.88, "asymmetry": 0.74, "Vzz_axis": "at 37° to its shortest bond (to Pd)", "isotope": "67Zn", "quadrupole_coupling_size_MHz": 20.3, "highest_NQR_line_MHz": 5.6}}}, "structure": {"cell": {"a": 9.485, "b": 8.199, "c": 5.565}, "sites": [["Ca", "4c", 0, 0.1564, 0.25], ["Pd", "8e", 0.2762, 0, 0], ["Zn", "4c", 0, 0.5422, 0.25], ["Zn", "8g", 0.182, 0.7685, 0.25]], "relaxed_in": "r²SCAN", "starting_structure": "a calculated one from the Alexandria database"}, "ground_state": {"method": "r²SCAN", "program": "our DFT code", "energy_above_hull_meV_per_atom": 68, "magnetic_order": "none"}, "notes_on_the_results": {"notes": ["At Ca and Pd, a coarser mesh of k-points may change the gradient by up to a quarter, or by 0.04 × 10²¹ V/m² where it is small.", "The remaining notes are on the crystal's structure and ground state.", "The crystal lies 68 meV per atom above another structure of this formula, one built by analogy with a form of CaNi₂Zn₃, in space group P6/mmm."]}, "run_times": {"this_property": ["Our DFT code, r²SCAN single point with electric field gradients, 2 runs (12 atoms): 16 s (420 k-points) and 33 s (900 k-points) on 16 vCPUs (Intel Xeon)."]}}